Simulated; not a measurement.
{"title": "Co-reactant's ligand exchange, on θ-TaN(0001), with a full layer of NH in the places of the next N: first Ta(NMe₂)₅ binds at N–H and loses NMe₂ as HNMe₂; and in this step NH₃ replaces the grafted group's NMe₂ with NH₂, releasing HNMe₂", "sort": "co-reactant's ligand exchange", "process": "Steps of this sort occur in a co-reactant's half-cycle of atomic layer deposition. These molecules and this surface are one of many combinations that were calculated for comparison, and need not be a working process.", "equation": "N–Ta(NMe₂)₄* + NH₃ → N–Ta(NH₂)(NMe₂)₃* + HNMe₂", "notation": "A star marks what is bound to the surface. The atoms before a grafted atom count the surface's hydrogens that its ligands have taken, and it may be bonded to more. NMe₂ is dimethylamido.", "surface": "θ-TaN(0001), with a full layer of NH in the places of the next N, carrying the product of N–H* + Ta(NMe₂)₅ → N–Ta(NMe₂)₄* + HNMe₂. Its Ta atom is bonded to one N of the face's own", "molecules": ["Ta(NMe₂)₅, pentakis(dimethylamido)tantalum (PDMAT)", "NH₃, ammonia", "HNMe₂, dimethylamine"], "series": [{"series": "on several surfaces: first Ta(NMe₂)₅ binds at X–H and loses NMe₂ as HNMe₂; and in this step NH₃ replaces the grafted group's NMe₂ with NH₂, releasing HNMe₂", "what_changes": "the surface", "here": "θ-TaN(0001), with a full layer of NH in the places of the next N"}, {"series": "on θ-TaN(0001), with a full layer of NH in the places of the next N: first TaL₅ binds at N–H and loses L as HL; and in this step NH₃ replaces the grafted group's L with NH₂, releasing HL", "what_changes": "the ligand L", "here": "NMe₂"}, {"series": "on θ-TaN(0001), with a full layer of NH in the places of the next N: first a precursor of Ta binds at N–H and loses NMe₂ as HNMe₂; and in this step NH₃ replaces the grafted group's NMe₂ with NH₂, releasing HNMe₂", "what_changes": "the rest of the precursor", "here": "Ta(NMe₂)₅"}, {"series": "on θ-TaN(0001), with a full layer of NH in the places of the next N: first Ta(NMe₂)₅ binds at N–H and loses NMe₂ as HNMe₂; and in this step HY replaces the grafted group's NMe₂ with Y, releasing HNMe₂", "what_changes": "the molecule HY", "here": "NH₃"}, {"series": "on θ-TaN(0001), with a full layer of NH in the places of the next N: first Ta(NMe₂)₅ binds at N–H and loses NMe₂ as HNMe₂; and in this step NH₃ replaces the grafted group's NMe₂ with NH₂, releasing HNMe₂, with or without a helper, whose own adsorption counts in energies from the gas", "what_changes": "the helping molecule", "here": "none"}], "method": {"slab": "The slab was cut from the bulk crystal, with 7 atomic layers, and Ta outermost on both sides. The lowest 3 are held at the bulk's places. The cell has r²SCAN+rVV10's own lattice constants. θ-TaN has the structure of WC, and isn't the usual hexagonal phase, ε. Barrier films are mostly cubic or amorphous. The full, ordered layer is an idealised ending. For this record DFT relaxed all but the 36 held atoms of the slab's 144 (Ta₄₉C₈H₃₅N₅₂), in a periodic cell of 10.15 by 10.15 Å at 120° (0.89 nm²) that is 30 Å high.", "dft": "Plane-wave PAW DFT in our DFT code, with a cutoff of 510 eV (around which the plane waves fade out), a 3×3 mesh of k-points shifted from Γ by 0.5 and 0.5 of a step, Gaussian smearing of 0.2 eV and a dipole correction. Each gas is one molecule in a box, at the same cutoff. Structures were converged on r²SCAN+rVV10's own forces, to 0.03 eV/Å unless a doubt says otherwise, by our optimiser, in which a learned potential only chooses the next point. Each energy is then a single point with a search for lower electronic states, magnetic ones included. The values in rev-vdW-DF2 and RPBE are such single points on r²SCAN+rVV10's structures, and not those methods' own minima or saddles. RPBE has no dispersion term, so can put a state that dispersion binds, as it does a large adsorbed molecule, far too high.", "search": "Paths were searched with the potential PET-MAD (PET-MAD-S 1.6, learned from r²SCAN without spin), with D3(BJ) added. From 12 choices of reacting atoms it relaxed 194 poses with the bonds half made, tried to climb from 12 of them to saddles, and drove the bonds from 20 other starts, and found 20 paths, repeats included. The choices were of these sorts: at the grafted Ta, with the molecule's hydrogen going straight to the NMe₂; at the grafted Ta, with the molecule's proton passed on by an NH bonded to three Ta. A second learned potential made 125 further searches for saddles and relaxed 200 poses of the adsorbed gas. 4 of the lowest paths were then tried in DFT. A path, or another reaction altogether, may exist.", "zero_point_terms": "They are harmonic, from the vibrations of 18 atoms at and around the reacting bonds, with all the others held. Each is for r²SCAN+rVV10's own states, and needn't suit a method whose value is between others.", "warnings": "The optimiser's points go through the program's interface for dynamics, which can warn of a trajectory's energy whenever the search jumps to an unrelated structure. A real change of electronic state at a given structure shows against its single point, and is then listed as a doubt."}, "known_errors": ["This sort of step missed our check against measurements. Against 4 measured apparent activation energies, of silanes with silica's OH and of water with Al–CH₃, with zero-point terms added, r²SCAN+rVV10 was off by 0.27 eV on average (31% of their mean size), and too low in 2. On the same structures the error was 0.26 eV (30%) in HSE06-D3(BJ), 0.28 eV (33%) in rev-vdW-DF2, 0.48 eV (56%) in RPBE. Of 5 differences over 0.3 eV between those cases, r²SCAN+rVV10 had the right sign in 3, and was off by 0.45 eV (55%) on average. One reference was measured in supercritical CO₂, and one is our slope through two measured rates. No barrier of a metal precursor, or on a nitride, was checked. As a rough test of energies, one molecule's ligand exchanges in r²SCAN+rVV10 released this share of a whole cycle's measured heat, which includes the film's condensation: 72% for Al₂O₃.", "In 97 random steps of this kind, searched with one potential, a second search with twice the tries found a path more than 0.1 eV lower, or one with no barrier, in 16, where barriers averaged 0.9 eV. Three slower ones hadn't ended, and neither search can find a mechanism that wasn't among its routes.", "On our structures, mostly of non-metals, VASP's single points repeated 133 of r²SCAN+rVV10's barriers to 0.008 eV on average (1% of their mean size), and 159 reaction energies to 0.012 eV (1%). A finer k-mesh moved such values by under 0.01 eV on average (under 1%), and by 0.17 eV at most.", "Energies are electronic ones, extrapolated to no smearing, with no zero-point, thermal or entropy terms and no spin–orbit coupling. They hold for this slab and coverage, and the slab's size wasn't varied for this case."], "doubts": ["Some of these results are doubtful; see the notes after them."], "reacting_bonds": {"where_the_product's_search_began": "at the grafted Ta, with the molecule's hydrogen going straight to the NMe₂", "bonds_to_form": ["H146–N137", "Ta108–N145"], "bonds_to_break": ["N145–H146"], "bonds_free_to_break_or_stay": ["Ta108–N137"]}, "outcome": "No path for this step was found, so the barrier is unknown. One search ended thus: “The search hadn't ended after 203 DFT calculations.” The product is the lowest that a separate search with the potential found, relaxed by DFT.", "values": [{"quantity": "barrier", "definition": "No path was found.", "eV": null}, {"quantity": "adsorption energy", "definition": "The energy of the adsorbed complex less that of the reactants apart. It's negative where the gas binds, before it reacts. Only places near the reacting sites were searched.", "eV": {"r²SCAN+rVV10": -0.27, "rev-vdW-DF2": -0.22, "RPBE": 0.15}, "agreement": "The slab's 2 methods with dispersion agree on the sign, and span 0.05 eV, or 19% of r²SCAN+rVV10's value. RPBE, without dispersion, has the opposite sign to r²SCAN+rVV10.", "zero_point_term_to_add_eV": {"r²SCAN+rVV10": 0.05}}, {"quantity": "reaction energy", "definition": "The energy of the products apart less that of the reactants apart. It's negative where the step releases energy.", "eV": {"r²SCAN+rVV10": -0.18, "rev-vdW-DF2": -0.17, "RPBE": -0.77}, "agreement": "The slab's 2 methods with dispersion agree on the sign, and span 0.01 eV, or 6% of r²SCAN+rVV10's value. RPBE, without dispersion, has the same sign as r²SCAN+rVV10.", "zero_point_term_to_add_eV": {"r²SCAN+rVV10": 0.03}}], "notes": ["In rev-vdW-DF2 the atoms' moments differ much from r²SCAN+rVV10's in the surface before the step, the adsorbed complex and the surface after the step.", "In RPBE the atoms' moments differ much from r²SCAN+rVV10's in the surface before the step, the adsorbed complex and the surface after the step."], "states": {"about": "All of these are r²SCAN+rVV10's, unless a key names another method. An atom's number is its place in the cell, and a bonded neighbour is any atom within about 1.3 times the sum of the covalent radii, which at a saddle can be a mere contact. Energies count from the surface before the step, with any arriving gas far away. Stiff vibrations are the harmonic ones above 1300 cm⁻¹, of the atoms around the reacting bonds alone. Atoms' moments are Hirshfeld's. Where a molecule has no bound empty level, its LUMO is a state of its box. A d band's centre is taken from 10 eV below the Fermi level to 5 eV above. The dipole is the whole cell's, and is positive where its positive end is on top.", "in_order": [{"state": "the surface before the step", "is": "a minimum", "lengths_Å": {"Ta108–N137": 2.03}, "bonded_neighbours_Å": {"Ta108": "N85 1.97, N137 2.03, N128 2.03, N119 2.14, N110 2.14", "N137": "C138 1.44, C136 1.45, Ta108 2.03"}, "bader_charges_e": {"Ta108": 2.63, "N137": -1.21}, "moments_muB": {"cell": -0.51, "Ta108": 0.0, "N137": 0.0}, "work_function_eV": 3.3, "d_band_centres_from_the_fermi_level_eV": {"Ta108": 0.31}, "dipole_e_Å": 0.95}, {"state": "the arriving gas", "is": "a molecule of NH₃", "lengths_Å": {"N145–H146": 1.01}, "stiff_vibrations_per_cm": [1669, 1671, 3472, 3592, 3593], "bonded_neighbours_Å": {"N145": "H147 1.01, H146 1.01, H148 1.01", "H146": "N145 1.01"}, "bader_charges_e": {"N145": -1.05, "H146": 0.35}, "homo_lumo_gap_eV": {"r²SCAN+rVV10": 6.23}}, {"state": "the adsorbed complex", "is": "a minimum off the path, the lowest that was found with the gas whole, which may lie at another site", "energy_eV": -0.27, "lengths_Å": {"N145–H146": 1.01, "N145–H133": 2.55, "N145–H143": 2.58}, "bonded_neighbours_Å": {"H133": "C129 1.10", "H143": "C138 1.10", "N145": "H147 1.01, H146 1.01, H148 1.01", "H146": "N145 1.01"}, "bader_charges_e": {"H133": 0.0, "H143": 0.0, "N145": -1.07, "H146": 0.35, "sum over the atoms from the gas": 0.0}, "moments_muB": {"cell": -0.5, "H133": 0.0, "H143": 0.0, "N145": 0.0, "H146": 0.0}, "work_function_eV": 3.04, "dipole_e_Å": 1.08}, {"state": "the surface after the step", "is": "a minimum", "lengths_Å": {"Ta108–N145": 2.04}, "stiff_vibrations_per_cm": [1563, 3541, 3617], "bonded_neighbours_Å": {"Ta108": "N85 1.96, N128 2.00, N145 2.04, N110 2.13, N119 2.13", "N145": "H147 1.01, H148 1.01, Ta108 2.04"}, "bader_charges_e": {"Ta108": 2.65, "N145": -1.29}, "moments_muB": {"cell": -0.25, "Ta108": 0.0, "N145": 0.0}, "work_function_eV": 3.04, "dipole_e_Å": 1.08}, {"state": "the leaving gas", "is": "a molecule of C₂H₇N", "lengths_Å": {"H146–N137": 1.01}, "bonded_neighbours_Å": {"N137": "H146 1.01, C138 1.45, C136 1.45", "H146": "N137 1.01"}, "bader_charges_e": {"N137": -1.03, "H146": 0.34}, "homo_lumo_gap_eV": {"r²SCAN+rVV10": 5.15}}]}, "structures": {"about": "Positions in Å of the reacting groups and the atoms that hold them, with the vacuum along +z. The slab is periodic in its plane, so two bonded atoms may be printed a cell apart. The minima and saddles are r²SCAN+rVV10's.", "the surface before the step": "N85 -1.69 5.86 16.07; Ta108 -1.71 5.89 18.03; N110 0.01 7.04 18.58; N119 -3.44 4.77 18.59; N128 -0.68 4.42 18.97; C136 -2.87 7.23 20.39; N137 -2.75 7.38 18.95; C138 -3.34 8.63 18.56; H139 -2.73 6.19 20.70; H140 -2.14 7.86 20.92; H141 -3.87 7.53 20.72; H142 -4.41 8.65 18.81; H143 -2.89 9.49 19.10; H144 -3.23 8.80 17.50", "the surface after the step": "N85 -1.70 5.86 16.04; Ta108 -1.60 5.86 17.99; N110 -1.69 7.91 18.54; N119 -1.70 3.80 18.54; N128 0.15 5.85 18.94; N145 -3.51 5.87 18.73; H147 -3.89 5.05 19.19; H148 -3.86 6.68 19.21"}, "notes_on_the_results": {"doubts": ["The program warned of the electronic state or energy of the surface before the step (unconfirmed state).", "The program warned of the electronic state or energy of the adsorbed complex (unconfirmed state).", "The program warned of the electronic state or energy of the surface after the step (changed order)."]}, "run_times": ["search for the lowest product with the learned potential PET-MAD and D3(BJ), 2 runs (148 to 154 atoms): 475 to 1,194 s each on 16 vCPUs (AMD EPYC, Intel Xeon).", "first guesses at the step's saddles with the learned potential PET-MAD and D3(BJ), 2 runs (148 to 154 atoms): 645 to 736 s each on 16 vCPUs (AMD EPYC, Intel Xeon).", "relaxations with a learned potential, and not DFT, 3 runs (138 to 148 atoms): 54 to 62 s each on one shared H100.", "checks of the proposed structures with the learned potential PET-MAD and D3(BJ), 3 runs (148 to 154 atoms): 70 to 455 s each on 8 vCPUs (AMD EPYC, Intel Xeon).", "r²SCAN+rVV10 relaxation in our DFT code, with the learned potential PET-MAD choosing the steps (108 atoms): 159 s on 16 vCPUs (AMD EPYC).", "r²SCAN+rVV10 single point in our DFT code, with a search for lower electronic states (108 atoms): 7,406 s on 16 vCPUs (AMD EPYC).", "r²SCAN+rVV10 relaxation of a molecule in our DFT code, with the learned potential PET-MAD choosing the steps (46 atoms): 51 s on 16 vCPUs (AMD EPYC).", "r²SCAN+rVV10 single point of a molecule in our DFT code, with a search for lower electronic states (46 atoms): 48 s on 16 vCPUs (AMD EPYC).", "r²SCAN+rVV10 relaxation in our DFT code, with the learned potential PET-MAD choosing the steps, 11 runs (138 to 148 atoms): 2,777 to 11,972 s each on 32 vCPUs (AMD EPYC, Intel Xeon).", "r²SCAN+rVV10 single point in our DFT code, with a search for lower electronic states, 11 runs (138 to 148 atoms): 3,097 to 13,201 s each on 32 vCPUs (AMD EPYC, Intel Xeon, Intel Xeon 6975P-C).", "search for the step's paths with the learned potential PET-MAD and D3(BJ) (148 atoms): 9,202 s on 16 vCPUs (AMD EPYC).", "searches for saddles and their ends with a learned potential, and not DFT, 3 runs (148 atoms): 19 to 621 s each on one shared H100.", "turning groups about their bonds, with no energies: 5 s on 4 vCPUs (AMD EPYC).", "r²SCAN+rVV10 relaxation of a molecule in our DFT code, with the learned potential PET-MAD choosing the steps, 3 runs (4 to 10 atoms): 14 to 34 s each on 8 vCPUs (AMD EPYC).", "r²SCAN+rVV10 single point of a molecule in our DFT code, with a search for lower electronic states, 3 runs (4 to 10 atoms): 14 to 30 s each on 8 vCPUs (AMD EPYC).", "r²SCAN+rVV10 search for saddles and their ends in our DFT code, with the learned potential PET-MAD choosing the steps (148 atoms): 54,079 s on 32 vCPUs (AMD EPYC).", "rev-vdW-DF2 single point of a molecule in our DFT code, with a search for lower electronic states, 2 runs (4 to 10 atoms): 11 to 23 s each on 8 vCPUs (AMD EPYC).", "RPBE single point of a molecule in our DFT code, with a search for lower electronic states, 2 runs (4 to 10 atoms): 7 to 14 s each on 8 vCPUs (AMD EPYC).", "rev-vdW-DF2 single point in our DFT code, with a search for lower electronic states, 3 runs (138 to 148 atoms): 483 to 711 s each on 32 vCPUs (AMD EPYC 9755, Intel Xeon).", "RPBE single point in our DFT code, with a search for lower electronic states, 3 runs (138 to 148 atoms): 520 to 957 s each on 32 vCPUs (AMD EPYC, AMD EPYC 9755, Intel Xeon 6975P-C).", "r²SCAN+rVV10 force constants by finite differences in our DFT code, 3 runs (138 to 148 atoms): 7,374 to 10,088 s each on 32 vCPUs (AMD EPYC, Intel Xeon, Intel Xeon 6975P-C).", "r²SCAN+rVV10 force constants by finite differences in our DFT code, 2 runs (4 to 10 atoms): 47 to 219 s each on 8 vCPUs (AMD EPYC)."]}